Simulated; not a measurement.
{"formula": "TiNiRh4Zn2", "space_group": "P4/mmm", "property": "magnetic ground state among collinear orders", "method": {"name": "r²SCAN", "program": "dft", "known_error": "On metals of V to Ni other than oxides and halides in our tests, it told rightly whether a magnet has a net moment or is an antiferromagnet in 82 of 96, made strong magnets' net moments 14% too large on average, and gave moments to 13 of 22 that have no magnetic order. Its competing phases and elements may have used any of our builds. Put on one zero, their energies agreed within 0.13 meV per atom in nine of ten, but about one magnetic run in fifty ended in another state."}, "notes": ["The moments are spins alone, and a site's is that within a sphere whose radius is about 0.4 of its atom's shortest bond.", "The polarisation is averaged over about 0.1 eV.", "Moments that are too large can reverse the polarisation's sign, as they do in iron.", "In our tests r²SCAN made most magnetic metals' net moments too large, a few by over half. A weak moment can be several times too large, and even a large one may not be real."], "caution": "Some of these results are doubtful; see the notes after them.", "values": {"magnetic_order": "ferromagnetic", "kind_of_order_is_decided_in_this_method": true, "net_moment_μB_per_formula_unit": 2.2, "magnetisation_T": 0.24, "site_moments_μB": {"Ti": -0.16, "Ni": 1.18, "Rh": 0.37}, "spin_polarisation_at_fermi_level_percent": 27, "list_of_orders": [{"order": "parallel spins", "energy_meV_per_magnetic_atom": 0}, {"order": "spins opposed in none of the Ni–Ni pairs at 4.23 Å and half at 5.96 Å", "energy_meV_per_magnetic_atom": 61}, {"order": "spins opposed in none of the Ni–Ni pairs at 4.23 Å and all at 5.96 Å", "energy_meV_per_magnetic_atom": 103}, {"order": "spins opposed in all of the Ni–Ni pairs at 4.23 Å and none at 5.96 Å", "energy_meV_per_magnetic_atom": 105}]}, "structure": {"cell": {"a": 4.229, "c": 5.969}, "sites": [["Ti", "1a", 0, 0, 0], ["Ni", "1d", 0.5, 0.5, 0.5], ["Rh", "4i", 0, 0.5, 0.2549], ["Zn", "1b", 0, 0, 0.5], ["Zn", "1c", 0.5, 0.5, 0]], "relaxed_in": "r²SCAN", "starting_structure": "a calculated one from the Open Quantum Materials Database"}, "ground_state": {"method": "r²SCAN", "program": "dft", "energy_above_hull_meV_per_atom": 30}, "notes_on_the_results": {"notes": ["By their coarse meshes of k-points, the list's energies can be several meV off.", "This is the lowest state found from nine collinear starts. The list's distances and energies, per Ni, are from rougher runs with fewer k-points, on the structure relaxed from parallel spins. With the two compared states relaxed and with the full k-points, the best other state of short period (spins opposed in none of the pairs at 4.23 Å and all at 5.96 Å) lies 98 meV per Ni higher. An order that turns over less often, as with two layers up and two down, or unevenly, as with one spin in four, lies closer to parallel spins, at +61 meV per Ni in the rougher runs, but isn't counted as the best other state. The list leaves out further states, from +137 up."]}}